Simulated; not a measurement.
{"guest": "F", "face": "Ru(10-11)", "about": "F in place of Ru, from the face inwards. That bears on whether it gathers at the face of a growing film of Ru, or is buried in it. The face was cut from the crystal with a = 2.71, c = 4.28 Å.", "method": "Plane-wave PAW DFT in VASP 6.6.1, with its usual datasets at 450 eV. rev-vdW-DF2 made the structures, from the proposals of the learned potential PET-MAD. RPBE, BEEF-vdW and r²SCAN+rVV10 are single points on those, with all lengths scaled to each one's own lattice. The face is an ideal one, in a small cell with no other defect, and energies are electronic unless they say otherwise. The slab is Ru60, 10.5 Å thick with its lowest 20 atoms held, in a cell of 0.66 nm² by 24.1 Å. Its k-mesh is 3×3 for structures and 4×4 shifted for energies, which are extrapolated from a Gaussian smearing of 0.2 eV, and have a dipole correction. The slab's runs have no spin, and each state was tested for a magnet from one start in rev-vdW-DF2. Against rev-vdW-DF2's, lengths are +0.9% in RPBE, +0.8% in BEEF-vdW, -0.3% in r²SCAN+rVV10. The guest is counted from HF less ½ H2, in the gas, and the atom that it replaces from solid Ru.", "search": "One Ru atom was replaced in each of 4 of its planes. At each site, PET-MAD relaxed 32 starts up to 1.5 Å off the site, and DFT the lowest one or two that stayed within 2.4 Å of it and left the other atoms on theirs. Any structure in which whole planes of the film had slid was set aside, even if lower, since these values are for the unfaulted film. The guest may be lower between the atoms, on top of the face, or where a neighbour has filled the site, none of which is sought here, and nor is any barrier.", "known_errors": ["Our check against measurements, mostly quoted ones, had only lone atoms in pure metals, with no halogen and only two on a lattice site. It added the interstitials' zero-point energies. For the deepest H's energy against the enthalpy of solution in the bulk, in 14 cases (H), rev-vdW-DF2 was off by a mean 0.11 eV (24% of their mean size), and by 21% in the changes between them, which met our mark. The first figure is 42% in RPBE, 52% in BEEF-vdW and 23% in r²SCAN+rVV10. For the face's state against the deepest, beside the enthalpy of segregation, in 15 cases (C, S, Si and H), rev-vdW-DF2 was off by a mean 0.29 eV (23% of their mean size), and by 56% in the changes between them, which missed our mark. The first figure is 25% in RPBE, 25% in BEEF-vdW and 30% in r²SCAN+rVV10. Those on a lattice site were off by 0.70 eV (50%) and 0.75 eV (79%), against measurements that we had marked beforehand as weak.", "In random samples, the differences between a case's states and tops moved by a mean 0.01 eV (1% of their mean size) and at most 0.10 eV, in 174 cases, with two more k-points each way in rev-vdW-DF2. Lone atoms' formation energies then moved by a mean 0.01 eV (1% of their mean size) and at most 0.14 eV, in 171 cases. The Bader charges' grid wasn't tested.", "Our DFT code, a second code with its own datasets, differed on the energies between states and tops by a mean 0.02 eV (1% of their mean size) and at most 0.14 eV, in 122 cases, and in r²SCAN+rVV10 by a mean 0.02 eV (1% of their mean size) and at most 0.15 eV, in 122 cases. It didn't repeat the formation energies.", "On lattice sites, a larger slab moved those differences in rev-vdW-DF2 by a mean 0.11 eV (13% of their mean size) and at most 0.53 eV, in 18 cases, and the formation energies by a mean 0.09 eV (5% of their mean size) and at most 0.59 eV, in 20 cases.", "Between the atoms, a larger slab moved those differences in rev-vdW-DF2 by a mean 0.08 eV (4% of their mean size) and at most 0.37 eV, in 9 cases, and the formation energies by a mean 0.05 eV (4% of their mean size) and at most 0.20 eV, in 9 cases.", "With three times the starts, on the same potential, 1 of 119 states and 1 of 15 tops were new or over 0.05 eV lower."], "sites": [{"site_under_the_outermost_atoms_Å": 0.0, "the_guest_lies": "beside or over the vacancy, rather than in it", "formation_energy_eV": {"rev-vdW-DF2": 0.19, "RPBE": 0.35, "BEEF-vdW": 0.15, "r²SCAN+rVV10": 0.05, "range": "0.30 eV, 162% of their mean size", "signs": "agree"}, "energy_over_that_at_4.4_Å_eV": {"rev-vdW-DF2": -4.27, "RPBE": -4.33, "BEEF-vdW": -4.23, "r²SCAN+rVV10": -4.36, "range": "0.13 eV, 3% of their mean size", "signs": "agree"}, "in_rev-vdW-DF2": {"move_off_the_site_Å": 2.31, "height_over_the_clean_face's_outermost_atoms_Å": 1.42, "nearest_neighbours_Å": {"Ru": [2.09, 2.11]}, "bader_charge_e": -0.62, "largest_move_of_a_film_atom_Å": 0.08, "it_and_its_neighbours_Å": "F 0.00 0.00 1.42; Ru -0.39 1.51 0.02; Ru -0.54 -1.11 -0.30"}}, {"site_under_the_outermost_atoms_Å": 0.3, "the_guest_lies": "beside or over the vacancy, rather than in it", "formation_energy_eV": {"rev-vdW-DF2": 0.52, "RPBE": 0.63, "BEEF-vdW": 0.44, "r²SCAN+rVV10": 0.38, "range": "0.25 eV, 51% of their mean size", "signs": "agree"}, "energy_over_that_at_4.4_Å_eV": {"rev-vdW-DF2": -3.94, "RPBE": -4.06, "BEEF-vdW": -3.94, "r²SCAN+rVV10": -4.02, "range": "0.12 eV, 3% of their mean size", "signs": "agree"}, "in_rev-vdW-DF2": {"move_off_the_site_Å": 2.34, "height_over_the_clean_face's_outermost_atoms_Å": 1.5, "nearest_neighbours_Å": {"Ru": [2.1, 2.1]}, "bader_charge_e": -0.62, "largest_move_of_a_film_atom_Å": 0.07, "it_and_its_neighbours_Å": "F 0.00 0.00 1.50; Ru 1.47 -0.17 0.00; Ru -0.62 1.34 0.00"}}, {"site_under_the_outermost_atoms_Å": 2.3, "the_guest_lies": "in the site", "formation_energy_eV": {"rev-vdW-DF2": 4.44, "RPBE": 4.74, "BEEF-vdW": 4.38, "r²SCAN+rVV10": 4.41, "range": "0.36 eV, 8% of their mean size", "signs": "agree"}, "energy_over_that_at_4.4_Å_eV": {"rev-vdW-DF2": -0.01, "RPBE": 0.05, "BEEF-vdW": 0.0, "r²SCAN+rVV10": 0.0, "range": "0.06 eV, of values near zero", "signs": "too near zero to tell"}, "in_rev-vdW-DF2": {"move_off_the_site_Å": 0.71, "height_over_the_clean_face's_outermost_atoms_Å": -2.98, "nearest_neighbours_Å": {"Ru": [2.27, 2.27, 2.33, 2.33]}, "bader_charge_e": -0.68, "largest_move_of_a_film_atom_Å": 0.08, "it_and_its_neighbours_Å": "F 0.00 0.00 -2.98; Ru -0.51 1.71 -4.38; Ru 1.78 0.06 -4.38; Ru -2.03 -0.48 -4.02; Ru 0.19 -2.08 -4.02"}}, {"site_under_the_outermost_atoms_Å": 4.4, "the_guest_lies": "in the site", "formation_energy_eV": {"rev-vdW-DF2": 4.46, "RPBE": 4.68, "BEEF-vdW": 4.38, "r²SCAN+rVV10": 4.41, "range": "0.30 eV, 7% of their mean size", "signs": "agree"}, "in_rev-vdW-DF2": {"move_off_the_site_Å": 0.67, "height_over_the_clean_face's_outermost_atoms_Å": -4.05, "nearest_neighbours_Å": {"Ru": [2.19, 2.19, 2.25]}, "bader_charge_e": -0.67, "largest_move_of_a_film_atom_Å": 0.1, "it_and_its_neighbours_Å": "F 0.00 0.00 -4.05; Ru 2.12 0.55 -4.04; Ru -0.15 2.18 -4.04; Ru 0.30 0.42 -1.86"}}], "run_times": ["rev-vdW-DF2 single points on a crystal at several volumes in VASP (2 atoms): 370 s on 16 vCPUs (AMD EPYC).", "RPBE single points on a crystal at several volumes in VASP (2 atoms): 45 s on 16 vCPUs (AMD EPYC).", "BEEF-vdW single points on a crystal at several volumes in VASP (2 atoms): 384 s on 16 vCPUs (AMD EPYC).", "r²SCAN+rVV10 single points on a crystal at several volumes in VASP (2 atoms): 132 s on 16 vCPUs (AMD EPYC).", "a search with the learned potential PET-MAD, 5 runs (60 atoms): 32 to 79 s each on 16 vCPUs (AMD EPYC, Intel Xeon).", "rev-vdW-DF2 relaxation of a slab in VASP, with the learned potential PET-MAD choosing the steps, 10 runs (60 atoms): 1,399 to 6,108 s each on 16 vCPUs (AMD EPYC, Intel Xeon).", "rev-vdW-DF2 single point on a slab in VASP, with Bader's charges by critic2, 5 runs (60 atoms): 889 to 1,307 s each on 16 vCPUs (AMD EPYC, Intel Xeon).", "RPBE, BEEF-vdW and r²SCAN+rVV10 single points on a slab in VASP, 5 runs (60 atoms): 2,995 to 5,117 s each on 16 vCPUs (AMD EPYC, Intel Xeon).", "rev-vdW-DF2 test for spin in VASP, 5 runs (60 atoms): 2,071 to 3,535 s each on 16 vCPUs (AMD EPYC, Intel Xeon).", "rev-vdW-DF2 relaxation of a molecule, and its single points in four functionals, in VASP, 2 runs (2 atoms): 132 to 278 s each on 16 vCPUs (AMD EPYC, Intel Xeon)."]}